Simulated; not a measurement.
{"formula": "KZnP", "space_group": "P-6m2", "property": "electric field gradients and quadrupole couplings", "method": {"name": "r²SCAN+rVV10", "program": "dft", "known_error": "In our tests on 74 crystals, 83 quadrupole couplings of various elements lay typically 10% from the measured ones, and within 25% four times in five, though small ones can be far off."}, "notes": ["The gradients are for atoms at rest. Vzz is the tensor's principal value of largest size. A coupling is the size of eQVzz/h, for the isotope's tabulated quadrupole moment Q (Stone, IAEA, INDC(NDS)-0833, 2021).", "The remaining notes are on the crystal's structure and ground state.", "The gap in r²SCAN+rVV10 is typically 20 to 30% too narrow, by our tests."], "values": {"sites": {"K": {"Vzz_1e21_V_per_m2": -2.11, "asymmetry": 0.0, "isotope": "39K", "quadrupole_coupling_size_MHz": 3.08, "highest_NQR_line_MHz": 1.54}, "Zn": {"Vzz_1e21_V_per_m2": 14.4, "asymmetry": 0.0, "Vzz_axis": "along c", "isotope": "67Zn", "quadrupole_coupling_size_MHz": 42.6, "highest_NQR_line_MHz": 12.8}, "P": {"Vzz_1e21_V_per_m2": -1.44, "asymmetry": 0.0}}}, "structure": {"cell": {"a": 4.04, "c": 5.06}, "sites": [["K", "1a", 0, 0, 0], ["Zn", "1d", "1/3", "2/3", 0.5], ["P", "1f", "2/3", "1/3", 0.5]], "relaxed_in": "r²SCAN+rVV10", "starting_structure": "a calculated one from the Alexandria database"}, "ground_state": {"method": "r²SCAN+rVV10", "program": "dft", "energy_above_hull_meV_per_atom": 8, "magnetic_order": "none"}, "notes_on_the_results": {"notes": ["The remaining notes are on the crystal's structure and ground state.", "The crystal lies 8 meV per atom above another structure of this formula, a measured one (COD 7221374) in space group P6_3/mmc."]}, "run_times": {"this_property": ["r²SCAN+rVV10 single point with electric field gradients (3 atoms, 648 k-points): 12 s on 4 vCPUs (Intel Xeon)."]}}